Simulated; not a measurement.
{"series": "on several surfaces: first SiHCl₃ binds at X–H and loses Cl as HCl; and in this step an H atom takes the grafted group's Cl, as HCl", "what_changes": "the surface", "about": "These values are gathered from the members' own records, and the series may have further members that aren't given here. A pair of members is compared in the methods that have both. The methods disagree on it if two put it in opposite orders, each by more than any stated margin, and it's otherwise too close to tell if one is within that margin. Signs are counted likewise. A percentage is null where the mean size is within the margin. Agreement between methods doesn't show that they're right.", "quantities": [{"quantity": "the barrier from the lowest earlier minimum on the surface to the saddle, in eV", "methods_and_checks": ["Plane-wave PAW DFT on slabs in VASP 6.6.1, with no zero-point terms. A learned potential proposed the structures, r²SCAN+rVV10 converged them, and any other method is a single point on those. This sort of step hasn't been checked against measurements. Where 17 of our saddles' energies from the gas were set against experiments, mostly for small molecules on silicon and metals, r²SCAN+rVV10 was off by 0.38 eV on average (70% of their mean size), and too low in 16. On the same structures the error was 0.30 eV (55%) in rev-vdW-DF2, 0.28 eV (51%) in RPBE. These checks, and any counts of repeated searches, are from calculations in our DFT code, another code. On our DFT code's structures for 81 cases, VASP's barriers and energies differed from that code's by a mean 0.016 eV in r²SCAN+rVV10 (1.4% of their mean size), by 0.009 eV or less in HSE06-D3(BJ) and RPBE (under 1%), and by 0.031 eV in rev-vdW-DF2 (3%). In the 38 quickest of 64 cases that were repeated whole, r²SCAN+rVV10's values differed by a median 0.013 eV (1%). But three of those searches ended with another path or site, and had values up to fourfold, or 1.5 eV, apart. RPBE has no dispersion term, so can put a state that dispersion binds, as it does a large adsorbed molecule, far too high. The methods' agreement is therefore also counted without it. A value “on a cluster” is a hybrid's on the slab, corrected to the named method on a cluster that is cut from it, and so isn't independent of that hybrid's."], "members": [{"member": "α-cristobalite SiO₂(101) with 4.9 single silanols per nm²", "note": "Its radical was aimed by rule, with no wider search.", "r²SCAN+rVV10": 0.64, "CCSD(T) on a cluster": 0.97, "HSE06-D3(BJ)": 0.72, "rev-vdW-DF2": 0.45, "RPBE": 0.49, "ωB97M-V on a cluster": 0.94}, {"member": "β-Si₃N₄(0001) with 6.0 NH₂ and 6.0 NH per nm²", "note": "Its own record lists a doubt.", "r²SCAN+rVV10": 0.71, "CCSD(T) on a cluster": 0.96, "HSE06-D3(BJ)": 0.72, "rev-vdW-DF2": 0.53, "RPBE": 0.36, "ωB97M-V on a cluster": 0.96}], "agreement": {"margin": 0.03, "all methods but CCSD(T) on a cluster and RPBE and ωB97M-V on a cluster": {"on_each_member's_sign": {"agree": 2, "disagree": 0}, "on_each_pair's_order": {"agree": 0, "disagree": 0, "too_close_to_tell": 1}}, "all methods": {"on_each_member's_sign": {"agree": 2, "disagree": 0}, "on_each_pair's_order": {"agree": 0, "disagree": 1}}, "HSE06-D3(BJ) against r²SCAN+rVV10": {"on_each_member's_sign": {"agree": 2, "disagree": 0}, "on_each_pair's_order": {"agree": 0, "disagree": 0, "too_close_to_tell": 1}, "mean_difference": 0.045, "mean_absolute_difference_as_percent_of_the_mean_size": 6.7, "mean_absolute_difference_in_changes_between_members_as_percent_of_their_mean_size": 100.0}, "rev-vdW-DF2 against r²SCAN+rVV10": {"on_each_member's_sign": {"agree": 2, "disagree": 0}, "on_each_pair's_order": {"agree": 1, "disagree": 0}, "mean_difference": -0.185, "mean_absolute_difference_as_percent_of_the_mean_size": 27.4, "mean_absolute_difference_in_changes_between_members_as_percent_of_their_mean_size": 14.3}, "CCSD(T) on a cluster against r²SCAN+rVV10": {"on_each_member's_sign": {"agree": 2, "disagree": 0}, "on_each_pair's_order": {"agree": 0, "disagree": 0, "too_close_to_tell": 1}, "mean_difference": 0.29, "mean_absolute_difference_as_percent_of_the_mean_size": 43.0, "mean_absolute_difference_in_changes_between_members_as_percent_of_their_mean_size": 114.3}, "RPBE against r²SCAN+rVV10": {"on_each_member's_sign": {"agree": 2, "disagree": 0}, "on_each_pair's_order": {"agree": 0, "disagree": 1}, "mean_difference": -0.25, "mean_absolute_difference_as_percent_of_the_mean_size": 37.0, "mean_absolute_difference_in_changes_between_members_as_percent_of_their_mean_size": 285.7}, "ωB97M-V on a cluster against r²SCAN+rVV10": {"on_each_member's_sign": {"agree": 2, "disagree": 0}, "on_each_pair's_order": {"agree": 0, "disagree": 0, "too_close_to_tell": 1}, "mean_difference": 0.275, "mean_absolute_difference_as_percent_of_the_mean_size": 40.7, "mean_absolute_difference_in_changes_between_members_as_percent_of_their_mean_size": 71.4}}}, {"quantity": "the largest rise on the whole way from the reactants to the products, any desorption included, in eV", "methods_and_checks": ["Plane-wave PAW DFT on slabs in VASP 6.6.1, with no zero-point terms. A learned potential proposed the structures, r²SCAN+rVV10 converged them, and any other method is a single point on those. This sort of step hasn't been checked against measurements. Where 17 of our saddles' energies from the gas were set against experiments, mostly for small molecules on silicon and metals, r²SCAN+rVV10 was off by 0.38 eV on average (70% of their mean size), and too low in 16. On the same structures the error was 0.30 eV (55%) in rev-vdW-DF2, 0.28 eV (51%) in RPBE. These checks, and any counts of repeated searches, are from calculations in our DFT code, another code. On our DFT code's structures for 81 cases, VASP's barriers and energies differed from that code's by a mean 0.016 eV in r²SCAN+rVV10 (1.4% of their mean size), by 0.009 eV or less in HSE06-D3(BJ) and RPBE (under 1%), and by 0.031 eV in rev-vdW-DF2 (3%). In the 38 quickest of 64 cases that were repeated whole, r²SCAN+rVV10's values differed by a median 0.013 eV (1%). But three of those searches ended with another path or site, and had values up to fourfold, or 1.5 eV, apart. RPBE has no dispersion term, so can put a state that dispersion binds, as it does a large adsorbed molecule, far too high. The methods' agreement is therefore also counted without it. A value “on a cluster” is a hybrid's on the slab, corrected to the named method on a cluster that is cut from it, and so isn't independent of that hybrid's."], "members": [{"member": "α-cristobalite SiO₂(101) with 4.9 single silanols per nm²", "note": "Its radical was aimed by rule, with no wider search.", "r²SCAN+rVV10": 0.64, "CCSD(T) on a cluster": 0.97, "HSE06-D3(BJ)": 0.72, "rev-vdW-DF2": 0.45, "RPBE": 0.57, "ωB97M-V on a cluster": 0.94}, {"member": "β-Si₃N₄(0001) with 6.0 NH₂ and 6.0 NH per nm²", "note": "Its own record lists a doubt.", "r²SCAN+rVV10": 0.71, "CCSD(T) on a cluster": 0.96, "HSE06-D3(BJ)": 0.72, "rev-vdW-DF2": 0.53, "RPBE": 0.49, "ωB97M-V on a cluster": 0.96}], "agreement": {"margin": 0.03, "all methods but CCSD(T) on a cluster and RPBE and ωB97M-V on a cluster": {"on_each_member's_sign": {"agree": 2, "disagree": 0}, "on_each_pair's_order": {"agree": 0, "disagree": 0, "too_close_to_tell": 1}}, "all methods": {"on_each_member's_sign": {"agree": 2, "disagree": 0}, "on_each_pair's_order": {"agree": 0, "disagree": 1}}, "HSE06-D3(BJ) against r²SCAN+rVV10": {"on_each_member's_sign": {"agree": 2, "disagree": 0}, "on_each_pair's_order": {"agree": 0, "disagree": 0, "too_close_to_tell": 1}, "mean_difference": 0.045, "mean_absolute_difference_as_percent_of_the_mean_size": 6.7, "mean_absolute_difference_in_changes_between_members_as_percent_of_their_mean_size": 100.0}, "rev-vdW-DF2 against r²SCAN+rVV10": {"on_each_member's_sign": {"agree": 2, "disagree": 0}, "on_each_pair's_order": {"agree": 1, "disagree": 0}, "mean_difference": -0.185, "mean_absolute_difference_as_percent_of_the_mean_size": 27.4, "mean_absolute_difference_in_changes_between_members_as_percent_of_their_mean_size": 14.3}, "CCSD(T) on a cluster against r²SCAN+rVV10": {"on_each_member's_sign": {"agree": 2, "disagree": 0}, "on_each_pair's_order": {"agree": 0, "disagree": 0, "too_close_to_tell": 1}, "mean_difference": 0.29, "mean_absolute_difference_as_percent_of_the_mean_size": 43.0, "mean_absolute_difference_in_changes_between_members_as_percent_of_their_mean_size": 114.3}, "RPBE against r²SCAN+rVV10": {"on_each_member's_sign": {"agree": 2, "disagree": 0}, "on_each_pair's_order": {"agree": 0, "disagree": 1}, "mean_difference": -0.145, "mean_absolute_difference_as_percent_of_the_mean_size": 21.5, "mean_absolute_difference_in_changes_between_members_as_percent_of_their_mean_size": 214.3}, "ωB97M-V on a cluster against r²SCAN+rVV10": {"on_each_member's_sign": {"agree": 2, "disagree": 0}, "on_each_pair's_order": {"agree": 0, "disagree": 0, "too_close_to_tell": 1}, "mean_difference": 0.275, "mean_absolute_difference_as_percent_of_the_mean_size": 40.7, "mean_absolute_difference_in_changes_between_members_as_percent_of_their_mean_size": 71.4}}}, {"quantity": "the saddle's energy from the gas, in eV", "methods_and_checks": ["Plane-wave PAW DFT on slabs in VASP 6.6.1, with no zero-point terms. A learned potential proposed the structures, r²SCAN+rVV10 converged them, and any other method is a single point on those. This sort of step hasn't been checked against measurements. Where 17 of our saddles' energies from the gas were set against experiments, mostly for small molecules on silicon and metals, r²SCAN+rVV10 was off by 0.38 eV on average (70% of their mean size), and too low in 16. On the same structures the error was 0.30 eV (55%) in rev-vdW-DF2, 0.28 eV (51%) in RPBE. These checks, and any counts of repeated searches, are from calculations in our DFT code, another code. On our DFT code's structures for 81 cases, VASP's barriers and energies differed from that code's by a mean 0.016 eV in r²SCAN+rVV10 (1.4% of their mean size), by 0.009 eV or less in HSE06-D3(BJ) and RPBE (under 1%), and by 0.031 eV in rev-vdW-DF2 (3%). In the 38 quickest of 64 cases that were repeated whole, r²SCAN+rVV10's values differed by a median 0.013 eV (1%). But three of those searches ended with another path or site, and had values up to fourfold, or 1.5 eV, apart. RPBE has no dispersion term, so can put a state that dispersion binds, as it does a large adsorbed molecule, far too high. The methods' agreement is therefore also counted without it. A value “on a cluster” is a hybrid's on the slab, corrected to the named method on a cluster that is cut from it, and so isn't independent of that hybrid's."], "members": [{"member": "α-cristobalite SiO₂(101) with 4.9 single silanols per nm²", "note": "Its radical was aimed by rule, with no wider search.", "r²SCAN+rVV10": 0.56, "CCSD(T) on a cluster": 0.95, "HSE06-D3(BJ)": 0.7, "rev-vdW-DF2": 0.38, "RPBE": 0.57, "ωB97M-V on a cluster": 0.94}, {"member": "β-Si₃N₄(0001) with 6.0 NH₂ and 6.0 NH per nm²", "note": "Its own record lists a doubt.", "r²SCAN+rVV10": 0.56, "CCSD(T) on a cluster": 0.93, "HSE06-D3(BJ)": 0.69, "rev-vdW-DF2": 0.37, "RPBE": 0.49, "ωB97M-V on a cluster": 0.94}], "agreement": {"margin": 0.03, "all methods but CCSD(T) on a cluster and RPBE and ωB97M-V on a cluster": {"on_each_member's_sign": {"agree": 2, "disagree": 0}, "on_each_pair's_order": {"agree": 0, "disagree": 0, "too_close_to_tell": 1}}, "all methods": {"on_each_member's_sign": {"agree": 2, "disagree": 0}, "on_each_pair's_order": {"agree": 0, "disagree": 0, "too_close_to_tell": 1}}, "HSE06-D3(BJ) against r²SCAN+rVV10": {"on_each_member's_sign": {"agree": 2, "disagree": 0}, "on_each_pair's_order": {"agree": 0, "disagree": 0, "too_close_to_tell": 1}, "mean_difference": 0.135, "mean_absolute_difference_as_percent_of_the_mean_size": 24.1, "mean_absolute_difference_in_changes_between_members_as_percent_of_their_mean_size": null}, "rev-vdW-DF2 against r²SCAN+rVV10": {"on_each_member's_sign": {"agree": 2, "disagree": 0}, "on_each_pair's_order": {"agree": 0, "disagree": 0, "too_close_to_tell": 1}, "mean_difference": -0.185, "mean_absolute_difference_as_percent_of_the_mean_size": 33.0, "mean_absolute_difference_in_changes_between_members_as_percent_of_their_mean_size": null}, "CCSD(T) on a cluster against r²SCAN+rVV10": {"on_each_member's_sign": {"agree": 2, "disagree": 0}, "on_each_pair's_order": {"agree": 0, "disagree": 0, "too_close_to_tell": 1}, "mean_difference": 0.38, "mean_absolute_difference_as_percent_of_the_mean_size": 67.9, "mean_absolute_difference_in_changes_between_members_as_percent_of_their_mean_size": null}, "RPBE against r²SCAN+rVV10": {"on_each_member's_sign": {"agree": 2, "disagree": 0}, "on_each_pair's_order": {"agree": 0, "disagree": 0, "too_close_to_tell": 1}, "mean_difference": -0.03, "mean_absolute_difference_as_percent_of_the_mean_size": 7.1, "mean_absolute_difference_in_changes_between_members_as_percent_of_their_mean_size": null}, "ωB97M-V on a cluster against r²SCAN+rVV10": {"on_each_member's_sign": {"agree": 2, "disagree": 0}, "on_each_pair's_order": {"agree": 0, "disagree": 0, "too_close_to_tell": 1}, "mean_difference": 0.38, "mean_absolute_difference_as_percent_of_the_mean_size": 67.9, "mean_absolute_difference_in_changes_between_members_as_percent_of_their_mean_size": null}}}, {"quantity": "the adsorption energy, in eV", "methods_and_checks": ["Plane-wave PAW DFT on slabs in VASP 6.6.1, with no zero-point terms. A learned potential proposed the structures, r²SCAN+rVV10 converged them, and any other method is a single point on those. This sort of step hasn't been checked against measurements. Where 17 of our saddles' energies from the gas were set against experiments, mostly for small molecules on silicon and metals, r²SCAN+rVV10 was off by 0.38 eV on average (70% of their mean size), and too low in 16. On the same structures the error was 0.30 eV (55%) in rev-vdW-DF2, 0.28 eV (51%) in RPBE. These checks, and any counts of repeated searches, are from calculations in our DFT code, another code. On our DFT code's structures for 81 cases, VASP's barriers and energies differed from that code's by a mean 0.016 eV in r²SCAN+rVV10 (1.4% of their mean size), by 0.009 eV or less in HSE06-D3(BJ) and RPBE (under 1%), and by 0.031 eV in rev-vdW-DF2 (3%). In the 38 quickest of 64 cases that were repeated whole, r²SCAN+rVV10's values differed by a median 0.013 eV (1%). But three of those searches ended with another path or site, and had values up to fourfold, or 1.5 eV, apart. RPBE has no dispersion term, so can put a state that dispersion binds, as it does a large adsorbed molecule, far too high. The methods' agreement is therefore also counted without it. A value “on a cluster” is a hybrid's on the slab, corrected to the named method on a cluster that is cut from it, and so isn't independent of that hybrid's."], "members": [{"member": "α-cristobalite SiO₂(101) with 4.9 single silanols per nm²", "note": "Its radical was aimed by rule, with no wider search.", "r²SCAN+rVV10": -0.07, "CCSD(T) on a cluster": -0.02, "HSE06-D3(BJ)": -0.03, "rev-vdW-DF2": -0.07, "RPBE": 0.08, "ωB97M-V on a cluster": 0.0}, {"member": "β-Si₃N₄(0001) with 6.0 NH₂ and 6.0 NH per nm²", "note": "Its own record lists a doubt.", "r²SCAN+rVV10": -0.16, "CCSD(T) on a cluster": -0.03, "HSE06-D3(BJ)": -0.04, "rev-vdW-DF2": -0.16, "RPBE": 0.13, "ωB97M-V on a cluster": -0.03}], "agreement": {"margin": 0.03, "all methods but CCSD(T) on a cluster and RPBE and ωB97M-V on a cluster": {"on_each_member's_sign": {"agree": 1, "disagree": 0, "too_close_to_tell": 1}, "on_each_pair's_order": {"agree": 0, "disagree": 0, "too_close_to_tell": 1}}, "all methods": {"on_each_member's_sign": {"agree": 0, "disagree": 2}, "on_each_pair's_order": {"agree": 0, "disagree": 1}}, "HSE06-D3(BJ) against r²SCAN+rVV10": {"on_each_member's_sign": {"agree": 1, "disagree": 0, "too_close_to_tell": 1}, "on_each_pair's_order": {"agree": 0, "disagree": 0, "too_close_to_tell": 1}, "mean_difference": 0.08, "mean_absolute_difference_as_percent_of_the_mean_size": 69.6, "mean_absolute_difference_in_changes_between_members_as_percent_of_their_mean_size": 88.9}, "rev-vdW-DF2 against r²SCAN+rVV10": {"on_each_member's_sign": {"agree": 2, "disagree": 0}, "on_each_pair's_order": {"agree": 1, "disagree": 0}, "mean_difference": 0.0, "mean_absolute_difference_as_percent_of_the_mean_size": 0.0, "mean_absolute_difference_in_changes_between_members_as_percent_of_their_mean_size": 0.0}, "CCSD(T) on a cluster against r²SCAN+rVV10": {"on_each_member's_sign": {"agree": 0, "disagree": 0, "too_close_to_tell": 2}, "on_each_pair's_order": {"agree": 0, "disagree": 0, "too_close_to_tell": 1}, "mean_difference": 0.09, "mean_absolute_difference_as_percent_of_the_mean_size": 78.3, "mean_absolute_difference_in_changes_between_members_as_percent_of_their_mean_size": 88.9}, "RPBE against r²SCAN+rVV10": {"on_each_member's_sign": {"agree": 0, "disagree": 2}, "on_each_pair's_order": {"agree": 0, "disagree": 1}, "mean_difference": 0.22, "mean_absolute_difference_as_percent_of_the_mean_size": 191.3, "mean_absolute_difference_in_changes_between_members_as_percent_of_their_mean_size": 155.6}, "ωB97M-V on a cluster against r²SCAN+rVV10": {"on_each_member's_sign": {"agree": 0, "disagree": 0, "too_close_to_tell": 2}, "on_each_pair's_order": {"agree": 0, "disagree": 0, "too_close_to_tell": 1}, "mean_difference": 0.1, "mean_absolute_difference_as_percent_of_the_mean_size": 87.0, "mean_absolute_difference_in_changes_between_members_as_percent_of_their_mean_size": 66.7}}}, {"quantity": "the reaction energy, in eV", "methods_and_checks": ["Plane-wave PAW DFT on slabs in VASP 6.6.1, with no zero-point terms. A learned potential proposed the structures, r²SCAN+rVV10 converged them, and any other method is a single point on those. This sort of step hasn't been checked against measurements. Where 17 of our saddles' energies from the gas were set against experiments, mostly for small molecules on silicon and metals, r²SCAN+rVV10 was off by 0.38 eV on average (70% of their mean size), and too low in 16. On the same structures the error was 0.30 eV (55%) in rev-vdW-DF2, 0.28 eV (51%) in RPBE. These checks, and any counts of repeated searches, are from calculations in our DFT code, another code. On our DFT code's structures for 81 cases, VASP's barriers and energies differed from that code's by a mean 0.016 eV in r²SCAN+rVV10 (1.4% of their mean size), by 0.009 eV or less in HSE06-D3(BJ) and RPBE (under 1%), and by 0.031 eV in rev-vdW-DF2 (3%). In the 38 quickest of 64 cases that were repeated whole, r²SCAN+rVV10's values differed by a median 0.013 eV (1%). But three of those searches ended with another path or site, and had values up to fourfold, or 1.5 eV, apart. RPBE has no dispersion term, so can put a state that dispersion binds, as it does a large adsorbed molecule, far too high. The methods' agreement is therefore also counted without it. A value “on a cluster” is a hybrid's on the slab, corrected to the named method on a cluster that is cut from it, and so isn't independent of that hybrid's."], "members": [{"member": "α-cristobalite SiO₂(101) with 4.9 single silanols per nm²", "note": "Its radical was aimed by rule, with no wider search.", "r²SCAN+rVV10": 0.34, "CCSD(T) on a cluster": 0.4, "HSE06-D3(BJ)": 0.36, "rev-vdW-DF2": 0.16, "RPBE": 0.03, "ωB97M-V on a cluster": 0.45}, {"member": "β-Si₃N₄(0001) with 6.0 NH₂ and 6.0 NH per nm²", "note": "Its own record lists a doubt.", "r²SCAN+rVV10": 0.35, "CCSD(T) on a cluster": 0.41, "HSE06-D3(BJ)": 0.37, "rev-vdW-DF2": 0.18, "RPBE": 0.01, "ωB97M-V on a cluster": 0.47}], "agreement": {"margin": 0.03, "all methods but CCSD(T) on a cluster and RPBE and ωB97M-V on a cluster": {"on_each_member's_sign": {"agree": 2, "disagree": 0}, "on_each_pair's_order": {"agree": 0, "disagree": 0, "too_close_to_tell": 1}}, "all methods": {"on_each_member's_sign": {"agree": 0, "disagree": 0, "too_close_to_tell": 2}, "on_each_pair's_order": {"agree": 0, "disagree": 0, "too_close_to_tell": 1}}, "HSE06-D3(BJ) against r²SCAN+rVV10": {"on_each_member's_sign": {"agree": 2, "disagree": 0}, "on_each_pair's_order": {"agree": 0, "disagree": 0, "too_close_to_tell": 1}, "mean_difference": 0.02, "mean_absolute_difference_as_percent_of_the_mean_size": 5.8, "mean_absolute_difference_in_changes_between_members_as_percent_of_their_mean_size": null}, "rev-vdW-DF2 against r²SCAN+rVV10": {"on_each_member's_sign": {"agree": 2, "disagree": 0}, "on_each_pair's_order": {"agree": 0, "disagree": 0, "too_close_to_tell": 1}, "mean_difference": -0.175, "mean_absolute_difference_as_percent_of_the_mean_size": 50.7, "mean_absolute_difference_in_changes_between_members_as_percent_of_their_mean_size": null}, "CCSD(T) on a cluster against r²SCAN+rVV10": {"on_each_member's_sign": {"agree": 2, "disagree": 0}, "on_each_pair's_order": {"agree": 0, "disagree": 0, "too_close_to_tell": 1}, "mean_difference": 0.06, "mean_absolute_difference_as_percent_of_the_mean_size": 17.4, "mean_absolute_difference_in_changes_between_members_as_percent_of_their_mean_size": null}, "RPBE against r²SCAN+rVV10": {"on_each_member's_sign": {"agree": 0, "disagree": 0, "too_close_to_tell": 2}, "on_each_pair's_order": {"agree": 0, "disagree": 0, "too_close_to_tell": 1}, "mean_difference": -0.325, "mean_absolute_difference_as_percent_of_the_mean_size": 94.2, "mean_absolute_difference_in_changes_between_members_as_percent_of_their_mean_size": null}, "ωB97M-V on a cluster against r²SCAN+rVV10": {"on_each_member's_sign": {"agree": 2, "disagree": 0}, "on_each_pair's_order": {"agree": 0, "disagree": 0, "too_close_to_tell": 1}, "mean_difference": 0.115, "mean_absolute_difference_as_percent_of_the_mean_size": 33.3, "mean_absolute_difference_in_changes_between_members_as_percent_of_their_mean_size": null}}}]}